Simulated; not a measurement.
{"formula": "RbVPS5", "space_group": "C2/m", "property": "relaxed structure and formation energy", "method": {"name": "r²SCAN+rVV10", "program": "dft"}, "notes": ["A learned potential took the relaxation's first steps, and DFT finished it. No distortion of lower symmetry was looked for, except any that an order of spins or orbitals brings, so the crystal may be unstable against one.", "The hull is built from a list of measured and predicted phases of these elements, in the same method. Most of those were relaxed by a learned potential and then loosely by DFT, which in a few left the potential's cell as it was.", "In our tests the cohesive energies of 22 transition metals missed by 0.4 eV per atom on average, and a compound carries its elements' errors in proportion.", "A label such as Rb1 counts that element's sites, in the structure's order.", "The formation energy is relative to bcc Rb, bcc V, black P (measured enthalpies usually start from red P or else from white P, which lies higher) and orthorhombic S₈.", "Our list of phases has no other structure of this formula, so none was compared.", "r²SCAN+rVV10 can choose the wrong magnetic order, or give one to a crystal that really has none."], "caution": "Some of these results are doubtful; see the notes after them.", "values": {"formation_energy_eV_per_atom": -0.919, "energy_above_hull_meV_per_atom": 0, "cohesive_energy_eV_per_atom": 4.01, "band_gap_eV": 0.15, "gap_is_direct": false, "least_direct_gap_eV": 0.43, "density_g_per_cm3": 2.76, "volume_Å3_per_atom": 24.62, "magnetic_order": "ferromagnetic", "kind_of_order_is_decided_in_this_method": false, "net_moment_μB_per_formula_unit": 1.0, "dimensions_of_bonding": 3, "is_polar": false, "nearest_neighbours_Å": {"P–S": 1.96, "V–S": 2.22, "Rb–S": 3.32}, "neighbours": {"Rb1": "9 S (8 at 3.36 to 3.52 and 1 at 4.02 Å) [1 more S at 4.17 Å]", "Rb2": "9 S at 3.32 to 3.51 Å", "V1 and V2": "6 S at 2.22 to 2.60 Å and 1 V at 2.90 to 2.93 Å [VS₆ octahedron, uneven bonds, angles 79 to 103°]", "P1 and P2": "4 S at 1.96 to 2.09 Å", "S1": "1 P at 2.09 Å, 2 V at 2.60 Å and 2 Rb at 3.47 and 4.02 Å", "S2": "2 V at 2.23 Å (82° apart) and 1 Rb at 3.44 Å", "S3 and S4": "1 P at 1.96 to 1.97 Å and 3 Rb at 3.32 to 3.47 Å", "S5": "1 P at 2.09 Å, 2 V at 2.58 Å and 1 Rb at 3.52 Å", "S6": "2 V at 2.22 Å (81° apart)", "S7 and S8": "1 P at 2.06 Å, 1 V at 2.39 to 2.41 Å (P–S–V 93°) and 2 Rb at 3.40 to 3.51 Å"}, "shortest_distances_of_other_pairs_Å": {"Rb–P": 3.96}, "lowest_mixture_of_other_formulas": [{"formula": "Rb2P2S6", "space_group": "Immm", "share_of_atoms": 0.559, "formation_energy_eV_per_atom": -0.821, "structure_is_from": "the Materials Project"}, {"formula": "V5S8", "space_group": "C2/m", "share_of_atoms": 0.257, "formation_energy_eV_per_atom": -1.218, "structure_is_from": "the Materials Project"}, {"formula": "RbV2PS10", "space_group": "Pc", "share_of_atoms": 0.184, "formation_energy_eV_per_atom": -0.769, "structure_is_by_analogy": true}], "energy_above_that_mixture_meV_per_atom": -6}, "structure": {"cell": {"a": 17.978, "b": 6.886, "c": 15.413, "beta": 124.31}, "sites": [["Rb", "4i", 0.1617, 0, 0.3574], ["Rb", "4i", 0.1949, 0, 0.8539], ["V", "4g", 0, 0.2895, 0], ["V", "4h", 0, 0.2131, 0.5], ["P", "4i", 0.171, 0, 0.0938], ["P", "4i", 0.4234, 0, 0.5986], ["S", "4i", 0.0543, 0, 0.9414], ["S", "4i", 0.1121, 0, 0.591], ["S", "4i", 0.2879, 0, 0.111], ["S", "4i", 0.3233, 0, 0.6163], ["S", "4i", 0.3897, 0, 0.445], ["S", "4i", 0.4769, 0, 0.0918], ["S", "8j", -0.0056, 0.2601, 0.3425], ["S", "8j", 0.1486, 0.2397, 0.156]], "relaxed_in": "r²SCAN+rVV10", "before_relaxation": {"source": "a guess, made by putting other elements into another crystal's structure, and relaxing or resizing it with learned potentials", "space_group": "C2/m", "cell": {"a": 18.627, "b": 6.885, "c": 16.135, "beta": 122.94}, "sites": [["Rb", "4i", 0.1677, 0, 0.3581], ["Rb", "4i", 0.1872, 0, 0.8435], ["V", "4g", 0, 0.2932, 0], ["V", "4h", 0, 0.2091, 0.5], ["P", "4i", 0.1603, 0, 0.0823], ["P", "4i", 0.4215, 0, 0.5871], ["S", "4i", 0.0514, 0, 0.9418], ["S", "4i", 0.1087, 0, 0.5864], ["S", "4i", 0.2716, 0, 0.0964], ["S", "4i", 0.3241, 0, 0.6031], ["S", "4i", 0.3945, 0, 0.445], ["S", "4i", 0.4743, 0, 0.0874], ["S", "8j", 0.0014, 0.2601, 0.3548], ["S", "8j", 0.1399, 0.2395, 0.143]]}}, "notes_on_the_results": {"notes": ["Through its 6 S, each V shares edges with 2 V and 2 P. Through its 4 S, each P shares edges with 2 V. That count leaves out Rb.", "The relaxed crystal is itself among the listed phases, one built by analogy with a form of RbTiPS₅.", "The magnetic order is undecided, since the lowest states are too close to rank with confidence.", "The band gap is indirect, from the zone-boundary point k = (1, 0, 0) to the zone-boundary point k = (0.5, 0.5, 0). Both edges of the gap belong to the majority spin. The least direct gap within one spin lies at a point near k = (1, 0.21, 0). Here k is in the reciprocal axes of the conventional cell.", "Calculated moments can open a gap as narrow as this crystal's in one that is really a metal, as r²SCAN's do in TaSe₂, though a real gap may also be wider."], "on_the_method": {"known_error": "On compounds with a large volume per atom in our tests, it missed measured formation enthalpies by 0.06 eV per atom and volumes by 1.7% on average. Its competing phases and elements may have used any of our builds. Put on one zero, their energies agreed within 0.13 meV per atom in nine of ten, but about one magnetic run in fifty ended in another state."}}, "run_times": {"relaxation_and_ground_state": ["The learned potential PET-OMat, first guess at the structure, which DFT may not use (32 atoms): 10 s on 4 vCPUs (AMD EPYC).", "r²SCAN+rVV10 single point, 33 runs: from 19 s (32 atoms, 30 k-points, spin-polarised, light settings) to 93 s (64 atoms, 36 k-points, spin-polarised) on 16 vCPUs, summing to 26 min.", "r²SCAN+rVV10 relaxation, 5 runs: from 35 s (32 atoms, 30 k-points, spin-polarised, 2 steps) to 1.7 min (64 atoms, 32 k-points, spin-polarised, 2 steps) on 16 vCPUs (Intel Xeon), summing to 5.8 min.", "r²SCAN+rVV10 single point with band energies, 2 runs (32 atoms, 72 k-points, spin-polarised): 98 s (bands at 51 k-points) and 2.0 min (bands at 82 k-points) on 16 vCPUs (Intel Xeon).", "Together these used 9.5 vCPU-hours."]}}